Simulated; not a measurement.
{"formula": "LaMo2SbO9", "space_group": "C2/c", "property": "Bader charges", "method": {"name": "r²SCAN, with Bader's analysis of the density", "program": "our DFT code", "known_error": "In our tests on over 100 crystals, our DFT code's and VASP's mean charges of an element differed by 0.01 e in the median, and by about 0.3 e at most, in perchlorates, where our DFT code's match a calculation with all the electrons."}, "notes": ["Sites are numbered by element in the order of the structure's list, and are given only where an element's atoms differ by 0.05 e or more.", "A Bader charge is not an oxidation state: in a salt it's usually smaller, and in an alloy it also counts how the atoms share the space.", "Our own script averages the atoms' charges, and gives any maximum of the density on a bond between two like atoms of a non-metal or metalloid to those atoms.", "The values leave out spin–orbit coupling.", "The remaining notes are on the crystal's structure and ground state.", "In a wide-gap oxide of Ti, V, Nb, Ta, Mo or W, the gap in r²SCAN is typically 0 to 15% below the measured edge of absorption, by our tests."], "structure": {"cell": {"a": 13.22, "b": 14.628, "c": 11.025, "beta": 123.44}, "sites": [["La", "4e", 0, 0.1233, 0.25], ["La", "4e", 0, 0.676, 0.25], ["Mo", "8f", 0.1553, 0.1054, 0.0285], ["Mo", "8f", 0.2487, 0.1861, 0.6981], ["Sb", "8f", 0.1337, 0.4872, 0.5378], ["O", "8f", 0.0179, 0.4439, 0.5985], ["O", "8f", 0.0776, 0.0192, 0.9018], ["O", "8f", 0.0879, 0.2105, 0.9456], ["O", "8f", 0.1256, 0.2623, 0.2847], ["O", "8f", 0.1444, 0.0862, 0.1792], ["O", "8f", 0.1431, 0.1588, 0.5165], ["O", "8f", 0.1824, 0.2634, 0.7563], ["O", "8f", 0.1915, 0.4083, 0.9286], ["O", "8f", 0.202, 0.4189, 0.1944]], "relaxed_in": "r²SCAN", "starting_structure": "a calculated one from the Materials Project"}, "values": {"mean_charges_e": {"La": 2.34, "Mo": 2.74, "Sb": 2.01, "O": -1.09}, "charges_of_unlike_sites_e": {"O1": -1.3, "O2": -1.0, "O3": -1.06, "O4": -1.01, "O5": -1.06, "O6": -1.03, "O7": -1.05, "O8": -1.15, "O9": -1.17}, "mean_basin_volumes_Å3": {"La": 18.1, "Mo": 11.2, "Sb": 23.3, "O": 17.2}}, "ground_state": {"method": "r²SCAN", "program": "our DFT code", "energy_above_hull_meV_per_atom": 0, "magnetic_order": "none"}, "run_times": {"this_property": ["Our DFT code, r²SCAN single point with Bader charges (52 atoms, 48 k-points): 40 s on 16 vCPUs (AMD EPYC)."]}}